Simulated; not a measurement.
{"formula": "Ti2NbRu", "space_group": "P4/mmm", "property": "orbital make-up of the electronic states", "method": {"name": "r²SCAN, with Löwdin's projections of the states", "program": "our DFT code", "known_error": "In our tests on 61 crystals, our DFT code and VASP agreed within 0.05 eV on a centre and 1 point on a share nine times in ten, but another choice of orbitals often changes a share by 10 to 60% of itself, and typically moves a centre by 0.1 eV, or by 0.3 for an early metal's d and 0.7 for a metal's p."}, "notes": ["Our DFT code projects the states on free atoms' orbitals, made orthogonal by Löwdin's method, and our own script averages over energy, so counts and shares are approximate.", "A shell's centre is the mean energy of the middle 80% of its filled states, over all its element's atoms, and its marks are the means around their 10% and 90% points. Its count includes its share of the bonds, so a formally empty shell has one too.", "Energies are from the Fermi level, and states are counted down to −12 eV, or −17 for Ti 3d and Nb 4d. A shell may have gaps between its marks, so its centre is a mean and needn't be a level. Weight in a distant band can pull a mark far out, and the centre too.", "Densities of states are of both spins, and are converged to about 5%, except beside narrow peaks and in dips. Those at the Fermi level are averaged over about 0.1 eV, so beside a steep edge they take in its tail.", "The rest of the states lies in shells that aren't named, such as most elements' outer s, or in no orbital, as between the atoms. Most metals' empty p shells aren't projected on, so their neighbours' counts and shares take in part of that weight."], "values": {"filled_shells": {"Ti 3d": {"electrons_per_atom": 2.8, "centre_eV": -1.93, "lower_mark_eV": -3.8, "upper_mark_eV": -0.4}, "Nb 4d": {"electrons_per_atom": 4.5, "centre_eV": -1.73, "lower_mark_eV": -3.4, "upper_mark_eV": -0.5}, "Ru 4d": {"electrons_per_atom": 7.4, "centre_eV": -2.85, "lower_mark_eV": -4.2, "upper_mark_eV": -1.4}}, "states_at_the_fermi_level_per_eV_per_atom": 0.82, "mean_states_per_eV_per_atom_in_ranges_from_the_fermi_level": {"−1.5 to 0 eV": 1.0, "−0.3 to 0 eV": 0.74, "0 to 0.3 eV": 0.96, "0 to 1.5 eV": 0.91}, "shares_at_the_fermi_level_percent": {"Ti 3d": 52, "Nb 4d": 25, "Ru 4d": 6, "the rest": 17}, "states_at_the_fermi_level_per_eV_per_atom_of_its_element": {"Ti 3d": 0.85, "Nb 4d": 0.83, "Ru 4d": 0.21}}, "structure": {"cell": {"a": 3.073, "c": 6.756}, "sites": [["Ti", "2g", 0, 0, 0.2759], ["Nb", "1c", 0.5, 0.5, 0], ["Ru", "1d", 0.5, 0.5, 0.5]], "relaxed_in": "r²SCAN", "starting_structure": "a calculated one from the Alexandria database"}, "ground_state": {"method": "r²SCAN", "program": "our DFT code", "energy_above_hull_meV_per_atom": 37, "magnetic_order": "none"}, "notes_on_the_results": {"notes": ["Within 1.5 eV of the Fermi level the density of states, per eV and atom and averaged over about 0.1 eV, is highest (1.59) at the upper end of that range. Within 1.5 eV of the Fermi level it is lowest (0.62) at +0.50 eV."]}, "run_times": {"this_property": ["Our DFT code, r²SCAN single point with density of states (4 atoms, 864 k-points, 4,410-point k-mesh for the density of states): 25 s on 4 vCPUs (AMD EPYC)."]}}